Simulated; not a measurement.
{"subject": "A step of wet etching: the Si–N bond of Si(NHSiH₃)(OH)₂–NHSiH₃, attacked in water by water, with 3 further water molecules", "context": "The cluster is a free molecule that stands for one site of silicon nitride, with no lattice to hold it. The etchant is met in rinses and every aqueous bath. Clusters and etchants are crossed systematically, so this needn't be a workable etch, and one step's rate isn't a film's etch rate.", "cluster_smiles": "O[Si:1](O)(N[SiH3])[NH:2][SiH3]", "etchant_smiles": "[OH2:3]", "numbered_atoms": "1 is the centre, 2 leaves it, and 3 or an atom like it attacks. Protons on N, O, S and halogens are free to move, so the names are of the starting forms.", "total_charge": 0, "method": {"search": "A learned potential (OrbMol-v2), with a correction for the solvent that we fitted to DFT, searched at random for the complexes, intermediates and saddles, with protons passing directly or by way of the other molecules. It kept only paths on which the named etchant breaks the named bond, though a water may bind the centre too, and which leave the cluster's other bonds whole. So an attack by another of the molecules, on another bond or on a capping group may be faster. Most of that search ran on a quicker network that we taught to copy the potential, which then refined the lowest. All structures are closed shells, so no path by way of radicals, or of the solid's own electrons and holes, was searched.", "structures_and_vibrations": "B3LYP-D4 in PySCF, in a C-PCM continuum of water with SMD's radii (but at least 2 Å for metals), then converged the lowest candidates, followed each saddle downhill to both its ends by relaxations in short steps, and gave the vibrations, by differences of its forces. Its basis is def2-SVP on H to F, and def2-TZVP on heavier atoms without the main groups' f functions, with diffuse functions on N, chalcogens and halogens. Every structure, vibration and energy here is from DFT or beyond. ", "energies": "Final energies are single points by PySCF, in the def2-TZVPD basis with density fitting, in SMD's continuum of water at 25 °C, with SMD18's radii for Br and I and at least 2 Å for each metal. Elements past Kr have def2's scalar-relativistic core potentials, and there is no other relativity, no spin–orbit coupling and no counterpoise correction. The second continuum is C-PCM, with 1.2 times the van der Waals radii (1.32 Å for H, and at least 2.4 Å for metals) and no surface tensions. The values in a vacuum are on the same structures. There most ions with two or more negative charges don't bind their last electrons, which only the basis holds in. CCSD(T) is a composite estimate of its basis limit in a vacuum, with ωB97M-V's solvation energy added: Hartree–Fock in quadruple zeta, MP2's correlation extrapolated from triple and quadruple zeta (both by PySCF), and Psi4's DLPNO-CCSD(T) less its local MP2 in triple zeta, with its normal cut-offs, but for a tight one on pairs and looser ones on triples. The bases are jun-cc-pV(n+d)Z for H, B to F and Al to Cl, cc-pwCVnZ for the d block, and aug-cc-pwCVnZ less its highest diffuse shell for the heavier p block, with core potentials from Cu on. The d block's outer cores and the heavier p block's d shells are correlated, and other cores are frozen. On 14 small reactions of ours, the local approximation was 0.014 eV (0.6% of their mean size) from canonical CCSD(T) on average, and at most 0.04 eV (3%), and bound every complex a little too weakly.", "charges_and_bond_orders": "Charges, Wiberg's bond orders (both in intrinsic atomic orbitals) and frontier levels are ωB97M-V's in SMD. Atoms are numbered by their lines in that point's own structure, and angles are in degrees.", "free_energies": "A free energy adds to each method's energy the zero-point and thermal terms of a rigid rotor and harmonic oscillator, with Grimme's free-rotor entropy for soft modes, at 1 mol/L. Each state is the lowest arrangement that was found for it, with no symmetry number or entropy of conformers, so values are for one bond. Changes of conformer and of hydrogen bonds, the moves of protons away from an intermediate's centre or within the reactants' and products' complexes, and a metal's uptake of water are all taken to be fast.", "barriers_and_rates": "The barrier is the largest rise in free energy along the path, from the separate reactants, their complex, or any intermediate that is reached before that rise's top. B3LYP-D4, with estimated thermal terms, judges which minima off the path are so reached. But where such a minimum seemed deep enough to raise the barrier, and its way in lay within about 30 kJ/mol of that top, ωB97M-V at 25 °C settles it for all methods. Every method's barrier is along the path that is lowest by ωB97M-V, which needn't be its own lowest. Rates are Eyring's, with no tunnelling or recrossing. The continuum is that of pure water at 25 °C at every temperature, which is a rough stand-in for a hot or concentrated bath, and its own entropy is counted in the energy. Bringing molecules together costs a gas's entropy here, so a barrier from the separate reactants probably grows too fast with temperature, by roughly 15 kJ/mol in 100 K, and these rates give no reliable activation energy."}, "known_errors": "These calculations missed their check against measurements, in every method. On 31 measured rates of molecules in water, ωB97M-V's barriers are 13 kJ/mol (17%) off on average, which is over a hundredfold in rate. It orders 49 of 53 clearly different pairs of molecules' rates rightly, but its differences are about as far off as the measured ones are large. Against 19 etch rates of Si, Ge and their compounds, each taken as one site's barrier, it's 27 kJ/mol (30%) off, and orders only 16 of 21 clear pairs rightly, so it doesn't predict selectivities. Its 22 activation energies are 30 kJ/mol (51%) too low on average. No molecule tested an oxidation, fluoride's attack on Si, or any bond of Si or Ge but Si–O, and nothing tested HfO₂, ZrO₂, a low-k film or any III–V compound but AlN. For Si–N bonds, ωB97M-V's barriers are 38 kJ/mol (40%) too low on average against six etch rates of silicon nitride, and they wrongly make it faster than silica in dilute HF. In our own tests, three new searches in place of the one, with an earlier and less thorough way of following them up, moved 102 barriers by 4 kJ/mol (6%) on average, 13 of them by over 10, and by at most 26. Converging and vibrating the structures again in a triple-zeta basis on every atom moved 21 smaller cases' barriers by 1.2 kJ/mol (1.4%) on average, and by at most 4. The forces leave out the grid's response. Adding it, on a finer grid, moved 34 structures' free energies by 0.3 kJ/mol on average (0.4% of a typical barrier), and by at most 3.", "separate_reactants": {"about": "The zero of every level is the cluster alone at 1 mol/L, and the etchant together with its waters at 13.8 mol/L, which is pure water's 55.3 shared among such clusters, each in the continuum.", "cluster": {"centre": "Si2", "centre's_charge": 1.86, "centre's_neighbours": [{"atoms": "Si2–N6", "group": "NH(Si), which leaves", "length_ang": 1.708, "bond_order": 0.78, "charge": -1.21, "hydrogen_bonds_accepted": 0}, {"atoms": "Si2–O1", "group": "OH", "length_ang": 1.65, "bond_order": 0.75, "charge": -0.91, "hydrogen_bonds_accepted": 0, "angle_from_the_leaving_atom": 104}, {"atoms": "Si2–O3", "group": "OH", "length_ang": 1.652, "bond_order": 0.73, "charge": -0.91, "hydrogen_bonds_accepted": 0, "angle_from_the_leaving_atom": 115}, {"atoms": "Si2–N4", "group": "NH(Si)", "length_ang": 1.708, "bond_order": 0.77, "charge": -1.21, "hydrogen_bonds_accepted": 0, "angle_from_the_leaving_atom": 110}], "highest_filled_eV": -9.76, "lowest_empty_eV": 0.717}, "etchant_with_its_waters": {"molecules": "4 H₂O", "highest_filled_eV": -11.552}}, "mechanism": "associative: the centre takes a new group, and the bond breaks afterwards", "lowest_path_found": [{"point": "the reactants' complex", "molecules": "Si₃H₁₀N₂O₂ + 4 H₂O", "free_energy_at_25_C_kJ_per_mol": {"ωB97M-V": 12.9, "PBE0-D3(BJ)": 8.0, "r²SCAN-D4": 7.2, "LC-ωPBE-D3(BJ)": 12.9, "ωB97M-V in C-PCM": 13.4}, "energy_without_thermal_terms_by_ωB97M-V_kJ_per_mol": -38.8, "centre": "Si2", "centre's_charge": 1.83, "centre's_neighbours": [{"atoms": "Si2–N6", "group": "NH(Si), which leaves", "length_ang": 1.711, "bond_order": 0.78, "charge": -1.2, "hydrogen_bonds_accepted": 0}, {"atoms": "Si2–O1", "group": "OH", "length_ang": 1.649, "bond_order": 0.75, "charge": -0.9, "hydrogen_bonds_accepted": 1, "angle_from_the_leaving_atom": 105}, {"atoms": "Si2–O3", "group": "OH", "length_ang": 1.654, "bond_order": 0.72, "charge": -0.9, "hydrogen_bonds_accepted": 1, "angle_from_the_leaving_atom": 114}, {"atoms": "Si2–N4", "group": "NH(Si)", "length_ang": 1.709, "bond_order": 0.78, "charge": -1.2, "hydrogen_bonds_accepted": 0, "angle_from_the_leaving_atom": 111}]}, {"point": "saddle 1", "what": "Between the two ends of its descents, Si2–O10 forms, H25 moves from O9 to O8 and H26 moves from O10 to O9.", "unstable_mode_per_cm": "724i", "that_mode_mostly_changes": ["O8–H25", "O9–H25"], "free_energy_at_25_C_kJ_per_mol": {"ωB97M-V": 93.8, "PBE0-D3(BJ)": 84.9, "r²SCAN-D4": 74.6, "LC-ωPBE-D3(BJ)": 90.6, "ωB97M-V in C-PCM": 98.6}, "energy_without_thermal_terms_by_ωB97M-V_kJ_per_mol": 31.1, "centre": "Si2", "centre's_charge": 1.77, "centre's_neighbours": [{"atoms": "Si2–N6", "group": "NH(Si), which leaves", "length_ang": 1.776, "bond_order": 0.67, "charge": -1.16, "hydrogen_bonds_accepted": 1}, {"atoms": "Si2–O1", "group": "OH", "length_ang": 1.766, "bond_order": 0.53, "charge": -0.91, "hydrogen_bonds_accepted": 0, "angle_from_the_leaving_atom": 90}, {"atoms": "Si2–O3", "group": "OH", "length_ang": 1.718, "bond_order": 0.64, "charge": -0.88, "hydrogen_bonds_accepted": 1, "angle_from_the_leaving_atom": 118}, {"atoms": "Si2–N4", "group": "NH(Si)", "length_ang": 1.741, "bond_order": 0.75, "charge": -1.18, "hydrogen_bonds_accepted": 0, "angle_from_the_leaving_atom": 122}, {"atoms": "Si2–O10", "group": "OH", "length_ang": 1.839, "bond_order": 0.5, "charge": -0.87, "hydrogen_bonds_accepted": 1, "angle_from_the_leaving_atom": 88}], "other_changing_bonds": [{"atoms": "O8–H25", "length_ang": 1.229, "bond_order": 0.41}, {"atoms": "O9–H25", "length_ang": 1.196, "bond_order": 0.44}, {"atoms": "O9–H26", "length_ang": 1.053, "bond_order": 0.61}, {"atoms": "O10–H26", "length_ang": 1.473, "bond_order": 0.23}]}, {"point": "intermediate 1", "what": "an adduct", "molecules": "Si₃H₁₁N₂O₃⁻ + H₃O⁺ + 2 H₂O", "free_energy_at_25_C_kJ_per_mol": {"ωB97M-V": 92.9, "PBE0-D3(BJ)": 85.1, "r²SCAN-D4": 76.4, "LC-ωPBE-D3(BJ)": 90.6, "ωB97M-V in C-PCM": 97.7}, "energy_without_thermal_terms_by_ωB97M-V_kJ_per_mol": 24.8, "centre": "Si2", "centre's_charge": 1.78, "centre's_neighbours": [{"atoms": "Si2–N6", "group": "NH(Si), which leaves", "length_ang": 1.802, "bond_order": 0.62, "charge": -1.12, "hydrogen_bonds_accepted": 1}, {"atoms": "Si2–O1", "group": "OH", "length_ang": 1.77, "bond_order": 0.53, "charge": -0.91, "hydrogen_bonds_accepted": 0, "angle_from_the_leaving_atom": 90}, {"atoms": "Si2–O3", "group": "OH", "length_ang": 1.719, "bond_order": 0.65, "charge": -0.88, "hydrogen_bonds_accepted": 1, "angle_from_the_leaving_atom": 117}, {"atoms": "Si2–N4", "group": "NH(Si)", "length_ang": 1.74, "bond_order": 0.76, "charge": -1.17, "hydrogen_bonds_accepted": 0, "angle_from_the_leaving_atom": 122}, {"atoms": "Si2–O10", "group": "OH", "length_ang": 1.804, "bond_order": 0.54, "charge": -0.9, "hydrogen_bonds_accepted": 1, "angle_from_the_leaving_atom": 88}]}, {"point": "saddle 2", "what": "Between the two ends of its descents, H22 moves from O8 to N6.", "unstable_mode_per_cm": "220i", "that_mode_mostly_changes": ["N6–H22", "O8–H22"], "free_energy_at_25_C_kJ_per_mol": {"ωB97M-V": 93.7, "PBE0-D3(BJ)": 86.2, "r²SCAN-D4": 77.2, "LC-ωPBE-D3(BJ)": 91.7, "ωB97M-V in C-PCM": 98.2}, "energy_without_thermal_terms_by_ωB97M-V_kJ_per_mol": 24.8, "centre": "Si2", "centre's_charge": 1.78, "centre's_neighbours": [{"atoms": "Si2–N6", "group": "NH(Si), which leaves", "length_ang": 1.807, "bond_order": 0.61, "charge": -1.11, "hydrogen_bonds_accepted": 1}, {"atoms": "Si2–O1", "group": "OH", "length_ang": 1.77, "bond_order": 0.53, "charge": -0.91, "hydrogen_bonds_accepted": 0, "angle_from_the_leaving_atom": 89}, {"atoms": "Si2–O3", "group": "OH", "length_ang": 1.718, "bond_order": 0.65, "charge": -0.88, "hydrogen_bonds_accepted": 1, "angle_from_the_leaving_atom": 116}, {"atoms": "Si2–N4", "group": "NH(Si)", "length_ang": 1.739, "bond_order": 0.76, "charge": -1.17, "hydrogen_bonds_accepted": 0, "angle_from_the_leaving_atom": 122}, {"atoms": "Si2–O10", "group": "OH", "length_ang": 1.801, "bond_order": 0.54, "charge": -0.9, "hydrogen_bonds_accepted": 1, "angle_from_the_leaving_atom": 88}], "other_changing_bonds": [{"atoms": "N6–H22", "length_ang": 1.476, "bond_order": 0.28}, {"atoms": "O8–H22", "length_ang": 1.103, "bond_order": 0.55}]}, {"point": "intermediate 2", "what": "an adduct", "molecules": "Si₃H₁₂N₂O₃ + 3 H₂O", "free_energy_at_25_C_kJ_per_mol": {"ωB97M-V": 24.5, "PBE0-D3(BJ)": 27.4, "r²SCAN-D4": 21.3, "LC-ωPBE-D3(BJ)": 24.5, "ωB97M-V in C-PCM": 29.8}, "energy_without_thermal_terms_by_ωB97M-V_kJ_per_mol": -37.5, "centre": "Si2", "centre's_charge": 1.81, "centre's_neighbours": [{"atoms": "Si2–N6", "group": "NH₂(Si), which leaves", "length_ang": 2.07, "bond_order": 0.36, "charge": -0.93, "hydrogen_bonds_accepted": 0}, {"atoms": "Si2–O1", "group": "OH", "length_ang": 1.681, "bond_order": 0.7, "charge": -0.91, "hydrogen_bonds_accepted": 0, "angle_from_the_leaving_atom": 83}, {"atoms": "Si2–O3", "group": "OH", "length_ang": 1.672, "bond_order": 0.68, "charge": -0.89, "hydrogen_bonds_accepted": 1, "angle_from_the_leaving_atom": 83}, {"atoms": "Si2–N4", "group": "NH(Si)", "length_ang": 1.733, "bond_order": 0.75, "charge": -1.19, "hydrogen_bonds_accepted": 0, "angle_from_the_leaving_atom": 88}, {"atoms": "Si2–O11", "group": "OH", "length_ang": 1.747, "bond_order": 0.58, "charge": -0.88, "hydrogen_bonds_accepted": 1, "angle_from_the_leaving_atom": 177}], "imaginary_modes_counted_as_real_per_cm": ["31i"]}, {"point": "saddle 3", "what": "Between the two ends of its descents, Si2–N6 breaks.", "unstable_mode_per_cm": "123i", "that_mode_mostly_changes": ["Si2–N6"], "free_energy_at_25_C_kJ_per_mol": {"ωB97M-V": 23.9, "PBE0-D3(BJ)": 28.7, "r²SCAN-D4": 21.4, "LC-ωPBE-D3(BJ)": 27.8, "ωB97M-V in C-PCM": 30.3}, "energy_without_thermal_terms_by_ωB97M-V_kJ_per_mol": -34.3, "note": "By ωB97M-V, with the thermal terms, it lies under a neighbouring minimum, and so is no barrier from that side.", "centre": "Si2", "centre's_charge": 1.84, "centre's_neighbours": [{"atoms": "Si2–N6", "group": "NH₂(Si), which leaves", "length_ang": 2.393, "bond_order": 0.22, "charge": -0.96, "hydrogen_bonds_accepted": 0}, {"atoms": "Si2–O1", "group": "OH", "length_ang": 1.642, "bond_order": 0.77, "charge": -0.93, "hydrogen_bonds_accepted": 0, "angle_from_the_leaving_atom": 85}, {"atoms": "Si2–O3", "group": "OH", "length_ang": 1.697, "bond_order": 0.64, "charge": -0.93, "hydrogen_bonds_accepted": 0, "angle_from_the_leaving_atom": 173}, {"atoms": "Si2–N4", "group": "NH(Si)", "length_ang": 1.721, "bond_order": 0.76, "charge": -1.19, "hydrogen_bonds_accepted": 0, "angle_from_the_leaving_atom": 84}, {"atoms": "Si2–O8", "group": "OH", "length_ang": 1.681, "bond_order": 0.66, "charge": -0.87, "hydrogen_bonds_accepted": 1, "angle_from_the_leaving_atom": 78}], "other_imaginary_modes_counted_as_real_per_cm": ["8i"]}, {"point": "the products' complex", "molecules": "Si₂H₇NO₃ + SiH₅N + 3 H₂O", "free_energy_at_25_C_kJ_per_mol": {"ωB97M-V": -12.8, "PBE0-D3(BJ)": -17.1, "r²SCAN-D4": -22.1, "LC-ωPBE-D3(BJ)": -11.1, "ωB97M-V in C-PCM": -13.9}, "energy_without_thermal_terms_by_ωB97M-V_kJ_per_mol": -65.4, "centre": "Si2", "centre's_charge": 1.89, "centre's_neighbours": [{"atoms": "Si2–N6", "group": "NH₂(Si), which leaves", "length_ang": 3.793, "bond_order": 0, "charge": -0.99, "hydrogen_bonds_accepted": 1}, {"atoms": "Si2–O1", "group": "OH", "length_ang": 1.64, "bond_order": 0.76, "charge": -0.91, "hydrogen_bonds_accepted": 1}, {"atoms": "Si2–O3", "group": "OH", "length_ang": 1.629, "bond_order": 0.78, "charge": -0.94, "hydrogen_bonds_accepted": 0}, {"atoms": "Si2–N4", "group": "NH(Si)", "length_ang": 1.706, "bond_order": 0.78, "charge": -1.2, "hydrogen_bonds_accepted": 0}, {"atoms": "Si2–O11", "group": "OH", "length_ang": 1.66, "bond_order": 0.7, "charge": -0.89, "hydrogen_bonds_accepted": 1}]}], "barrier": {"at_25_C_kJ_per_mol": {"ωB97M-V": 93.8, "PBE0-D3(BJ)": 86.2, "r²SCAN-D4": 77.2, "LC-ωPBE-D3(BJ)": 91.7, "ωB97M-V in C-PCM": 98.6}, "range_over_the_methods_kJ_per_mol": 21.4, "that_range_as_percent_of_ωB97M-V's_barrier": 23, "by_ωB97M-V_it_runs": "from the separate reactants to saddle 1", "its_parts_by_ωB97M-V_kJ_per_mol": {"energy_in_a_vacuum": 38.2, "the_continuum": -7.1, "zero_point_energy": 7.0, "thermal_enthalpy": -8.6, "minus_T_times_entropy": 64.3}, "the_same_rise_by_the_structures'_B3LYP-D4_kJ_per_mol": 99.3}, "rates": [{"celsius": 25, "barrier_by_ωB97M-V_kJ_per_mol": 93.8, "log10_of_the_rate_per_second_in_pure_water": {"ωB97M-V": -3.6, "PBE0-D3(BJ)": -2.3, "r²SCAN-D4": -0.7, "LC-ωPBE-D3(BJ)": -3.3, "ωB97M-V in C-PCM": -4.5}}, {"celsius": 80, "barrier_by_ωB97M-V_kJ_per_mol": 105.7, "log10_of_the_rate_per_second_in_pure_water": {"ωB97M-V": -2.8, "PBE0-D3(BJ)": -1.7, "r²SCAN-D4": -0.3, "LC-ωPBE-D3(BJ)": -2.5, "ωB97M-V in C-PCM": -3.5}}, {"celsius": 160, "barrier_by_ωB97M-V_kJ_per_mol": 123.3, "log10_of_the_rate_per_second_in_pure_water": {"ωB97M-V": -1.9, "PBE0-D3(BJ)": -1.0, "r²SCAN-D4": 0.1, "LC-ωPBE-D3(BJ)": -1.7, "ωB97M-V in C-PCM": -2.5}}], "another_path": {"mechanism": "associative: the centre takes a new group, and the bond breaks afterwards", "points": ["the reactants' complex", {"point": "saddle 4", "what": "Between the two ends of its descents, Si2–O11 forms.", "unstable_mode_per_cm": "112i", "that_mode_mostly_changes": ["Si2–O11"], "free_energy_at_25_C_kJ_per_mol": {"ωB97M-V": 91.7, "PBE0-D3(BJ)": 91.6, "r²SCAN-D4": 85.8, "LC-ωPBE-D3(BJ)": 91.5, "ωB97M-V in C-PCM": 98.6}, "energy_without_thermal_terms_by_ωB97M-V_kJ_per_mol": 36.2, "centre": "Si2", "centre's_charge": 1.78, "centre's_neighbours": [{"atoms": "Si2–N6", "group": "NH₂(Si), which leaves", "length_ang": 1.964, "bond_order": 0.43, "charge": -0.94, "hydrogen_bonds_accepted": 0}, {"atoms": "Si2–O1", "group": "OH", "length_ang": 1.664, "bond_order": 0.71, "charge": -0.92, "hydrogen_bonds_accepted": 0, "angle_from_the_leaving_atom": 95}, {"atoms": "Si2–O3", "group": "O", "length_ang": 1.584, "bond_order": 0.95, "charge": -1.06, "hydrogen_bonds_accepted": 2, "angle_from_the_leaving_atom": 96}, {"atoms": "Si2–N4", "group": "NH(Si)", "length_ang": 1.721, "bond_order": 0.78, "charge": -1.18, "hydrogen_bonds_accepted": 0, "angle_from_the_leaving_atom": 94}, {"atoms": "Si2–O11", "group": "OH₂", "length_ang": 2.226, "bond_order": 0.22, "charge": -0.71, "hydrogen_bonds_accepted": 0, "angle_from_the_leaving_atom": 175}]}, {"point": "intermediate 3", "what": "an adduct", "molecules": "Si₃H₁₂N₂O₃ + 3 H₂O", "free_energy_at_25_C_kJ_per_mol": {"ωB97M-V": 88.3, "PBE0-D3(BJ)": 86.5, "r²SCAN-D4": 79.7, "LC-ωPBE-D3(BJ)": 86.2, "ωB97M-V in C-PCM": 96.5}, "energy_without_thermal_terms_by_ωB97M-V_kJ_per_mol": 30.7, "centre": "Si2", "centre's_charge": 1.78, "centre's_neighbours": [{"atoms": "Si2–N6", "group": "NH₂(Si), which leaves", "length_ang": 2.019, "bond_order": 0.4, "charge": -0.94, "hydrogen_bonds_accepted": 0}, {"atoms": "Si2–O1", "group": "OH", "length_ang": 1.674, "bond_order": 0.7, "charge": -0.91, "hydrogen_bonds_accepted": 0, "angle_from_the_leaving_atom": 93}, {"atoms": "Si2–O3", "group": "O", "length_ang": 1.594, "bond_order": 0.91, "charge": -1.06, "hydrogen_bonds_accepted": 2, "angle_from_the_leaving_atom": 92}, {"atoms": "Si2–N4", "group": "NH(Si)", "length_ang": 1.73, "bond_order": 0.75, "charge": -1.19, "hydrogen_bonds_accepted": 0, "angle_from_the_leaving_atom": 92}, {"atoms": "Si2–O11", "group": "OH₂", "length_ang": 1.997, "bond_order": 0.33, "charge": -0.69, "hydrogen_bonds_accepted": 0, "angle_from_the_leaving_atom": 175}]}, {"point": "saddle 5", "what": "Between the two ends of its descents, Si2–N6 breaks, H22 moves from O8 to O3, H24 moves from O9 to O8 and H28 moves from O11 to O9.", "unstable_mode_per_cm": "166i", "that_mode_mostly_changes": ["Si2–N6"], "free_energy_at_25_C_kJ_per_mol": {"ωB97M-V": 95.6, "PBE0-D3(BJ)": 93.7, "r²SCAN-D4": 84.7, "LC-ωPBE-D3(BJ)": 96.4, "ωB97M-V in C-PCM": 106.0}, "energy_without_thermal_terms_by_ωB97M-V_kJ_per_mol": 41.8, "centre": "Si2", "centre's_charge": 1.81, "centre's_neighbours": [{"atoms": "Si2–N6", "group": "NH₂(Si), which leaves", "length_ang": 2.502, "bond_order": 0.18, "charge": -0.98, "hydrogen_bonds_accepted": 0}, {"atoms": "Si2–O1", "group": "OH", "length_ang": 1.659, "bond_order": 0.73, "charge": -0.91, "hydrogen_bonds_accepted": 0, "angle_from_the_leaving_atom": 84}, {"atoms": "Si2–O3", "group": "O", "length_ang": 1.579, "bond_order": 0.97, "charge": -1.06, "hydrogen_bonds_accepted": 2, "angle_from_the_leaving_atom": 86}, {"atoms": "Si2–N4", "group": "NH(Si)", "length_ang": 1.723, "bond_order": 0.76, "charge": -1.19, "hydrogen_bonds_accepted": 0, "angle_from_the_leaving_atom": 84}, {"atoms": "Si2–O11", "group": "OH₂", "length_ang": 1.831, "bond_order": 0.44, "charge": -0.7, "hydrogen_bonds_accepted": 0, "angle_from_the_leaving_atom": 175}], "other_changing_bonds": [{"atoms": "O9–H28", "length_ang": 1.447, "bond_order": 0.24}, {"atoms": "O11–H28", "length_ang": 1.056, "bond_order": 0.59}]}, "the products' complex"], "barrier_at_25_C_kJ_per_mol": {"ωB97M-V": 95.6, "PBE0-D3(BJ)": 93.7, "r²SCAN-D4": 85.8, "LC-ωPBE-D3(BJ)": 96.4, "ωB97M-V in C-PCM": 106.0}}, "net_reaction": {"about": "That bond's reaction with the neutral reagent, between separate molecules in the continuum with no explicit water, each at 1 mol/L but for water, which is pure. Against eight measured equilibria, ωB97M-V's net reactions are 28 kJ/mol (109%) too favourable for the four in which HF replaces a borate's OH, and 6 (47%) off on average for the rest.", "smiles": "O + O[Si](O)(N[SiH3])N[SiH3] >> N[SiH3] + O[Si](O)(O)N[SiH3]", "free_energy_at_25_C_kJ_per_mol": {"ωB97M-V": -35.9, "PBE0-D3(BJ)": -32.6, "r²SCAN-D4": -39.0, "LC-ωPBE-D3(BJ)": -30.7, "CCSD(T)": -35.3, "ωB97M-V in C-PCM": -40.0}, "energy_without_thermal_terms_by_ωB97M-V_kJ_per_mol": -22.2}, "other_saddles_or_held_points": {"about": "These are the structures' own B3LYP-D4 energies, with no thermal terms, above the reactants' complex. None is on the paths above.", "list": [{"between": ["the products' complex", "an adduct"], "is_a_saddle": true, "energy_kJ_per_mol": 43.5, "changing_bonds_ang": ["Si–N 2.42"]}, {"between": ["the reactants' complex", "an adduct"], "is_a_saddle": true, "energy_kJ_per_mol": 57.6, "changing_bonds_ang": ["Si–O 2.34"]}, {"between": ["an adduct", "an adduct"], "is_a_saddle": true, "energy_kJ_per_mol": 62.4, "changing_bonds_ang": ["O–H 1.03", "O–H 1.16", "O–H 1.52", "O–H 1.27"]}, {"between": ["an adduct", "a side reaction's product"], "is_a_saddle": true, "energy_kJ_per_mol": 69.0, "changing_bonds_ang": ["Si–N 2.06", "N–H 1.23", "O–H 1.29"]}, {"between": ["an adduct", "an adduct"], "is_a_saddle": true, "energy_kJ_per_mol": 72.3, "changing_bonds_ang": ["N–H 1.22", "O–H 1.31"]}, {"between": ["intermediate 1", "an adduct"], "is_a_saddle": true, "energy_kJ_per_mol": 83.7, "changing_bonds_ang": ["O–H 1.17", "O–H 1.25"]}, {"between": ["the reactants' complex", "an adduct"], "is_a_saddle": true, "energy_kJ_per_mol": 88.3, "changing_bonds_ang": ["Si–O 1.84", "O–H 1.19", "O–H 1.05", "O–H 1.24", "O–H 1.47"]}, {"between": ["the reactants' complex", "intermediate 2"], "is_a_saddle": true, "energy_kJ_per_mol": 93.0, "changing_bonds_ang": ["O–H 1.36", "O–H 1.10", "O–H 1.33", "O–H 1.13", "O–H 1.03", "O–H 1.52"]}]}, "starts_in_the_search": 9473, "series": ["Si(OH)–NHSiH₃, with OH or NHSiH₃ on the centre, in which what changes is the number of NHSiH₃ groups on the centre", "Si(NHSiH₃)(OH)₂–NHSiH₃ with each etchant"], "structures_ang": {"the separate cluster": ["O 1.106 1.674 -1.715", "Si 0.167 0.816 -0.665", "O -0.962 1.800 0.033", "N 0.983 0.200 0.704", "Si 0.586 0.372 2.384", "N -0.464 -0.460 -1.607", "Si -0.858 -2.058 -1.063", "H 1.444 2.533 -1.421", "H -1.684 2.144 -0.513", "H 1.817 -0.357 0.514", "H -0.804 -0.066 2.664", "H 0.715 1.774 2.861", "H 1.528 -0.479 3.150", "H -0.614 -0.278 -2.601", "H -1.700 -2.701 -2.101", "H 0.344 -2.906 -0.843", "H -1.604 -2.008 0.219"], "the reactants' complex": ["O 1.547 -0.222 0.750", "Si 0.034 -0.573 0.197", "O -0.567 0.716 -0.648", "N -1.145 -0.807 1.413", "Si -2.690 -0.045 1.614", "N 0.233 -1.990 -0.741", "Si -0.944 -3.222 -1.047", "O 0.941 1.277 -2.804", "O 3.173 0.402 -1.450", "O -0.377 3.154 0.673", "O 1.735 2.111 2.070", "H 1.648 0.618 1.279", "H -0.091 0.937 -1.495", "H -0.923 -1.514 2.114", "H -3.382 -0.734 2.731", "H -3.517 -0.154 0.386", "H -2.576 1.399 1.944", "H 1.155 -2.144 -1.149", "H -0.527 -3.978 -2.253", "H -1.087 -4.185 0.078", "H -2.278 -2.612 -1.278", "H 0.757 0.708 -3.567", "H 1.803 0.956 -2.441", "H 3.595 -0.398 -1.798", "H 2.708 0.111 -0.632", "H -0.529 2.321 0.168", "H -1.175 3.259 1.215", "H 1.513 2.031 3.011", "H 0.965 2.580 1.660"], "saddle 1": ["O -0.409 1.374 -1.205", "Si 0.152 0.677 0.317", "O 1.647 0.284 -0.432", "N -0.051 2.213 1.110", "Si -0.421 3.697 0.318", "N -1.147 -0.532 0.252", "Si -2.494 -0.354 -0.831", "O 0.214 -2.863 -0.374", "O 1.436 -2.526 1.681", "O 0.719 -0.118 1.876", "O 1.752 -1.744 -2.245", "H 0.171 1.225 -1.962", "H 2.284 -0.113 0.180", "H 0.067 2.260 2.119", "H 0.560 4.098 -0.725", "H -1.775 3.768 -0.291", "H -0.379 4.756 1.371", "H -1.392 -0.943 1.155", "H -3.490 -1.384 -0.412", "H -2.138 -0.654 -2.238", "H -3.196 0.953 -0.776", "H -0.378 -2.055 -0.249", "H 0.807 -2.595 -1.136", "H 1.059 -3.053 2.404", "H 0.870 -2.792 0.662", "H 1.159 -1.523 1.842", "H 1.380 0.398 2.359", "H 1.271 -1.543 -3.062", "H 1.721 -0.911 -1.708"], "intermediate 1": ["O -0.298 1.236 -1.269", "Si 0.197 0.662 0.330", "O 1.679 0.122 -0.353", "N 0.005 2.276 0.951", "Si -0.276 3.691 0.011", "N -1.169 -0.513 0.320", "Si -2.539 -0.226 -0.733", "O -0.068 -2.802 -0.232", "O 1.243 -2.609 1.975", "O 0.664 -0.006 1.940", "O 1.565 -1.970 -2.069", "H 0.214 0.883 -2.008", "H 2.258 -0.293 0.302", "H 0.087 2.415 1.956", "H 0.765 3.963 -1.016", "H -1.599 3.748 -0.665", "H -0.242 4.840 0.965", "H -1.454 -0.786 1.264", "H -3.620 -1.125 -0.234", "H -2.255 -0.627 -2.130", "H -3.078 1.154 -0.694", "H -0.571 -1.862 -0.060", "H 0.560 -2.609 -1.010", "H 2.204 -2.722 1.908", "H 0.517 -2.879 0.606", "H 1.090 -1.618 2.029", "H 1.332 0.519 2.402", "H 1.658 -1.110 -1.581", "H 1.131 -1.751 -2.908"], "saddle 2": ["O -0.468 1.372 -1.130", "Si 0.172 0.665 0.362", "O 1.639 0.318 -0.463", "N -0.097 2.180 1.172", "Si -0.504 3.672 0.412", "N -1.104 -0.612 0.282", "Si -2.556 -0.292 -0.652", "O 0.084 -2.715 -0.611", "O 1.593 -2.659 1.494", "O 0.780 -0.140 1.853", "O 1.456 -1.509 -2.469", "H 0.006 1.127 -1.935", "H 2.288 -0.122 0.104", "H 0.047 2.215 2.179", "H 0.462 4.114 -0.628", "H -1.864 3.723 -0.186", "H -0.477 4.709 1.486", "H -1.315 -1.006 1.203", "H -3.543 -1.319 -0.208", "H -2.336 -0.503 -2.099", "H -3.174 1.031 -0.404", "H -0.467 -1.817 -0.284", "H 0.648 -2.396 -1.391", "H 1.295 -3.212 2.232", "H 0.720 -2.858 0.172", "H 1.311 -1.723 1.720", "H 1.453 0.370 2.324", "H 1.619 -0.759 -1.839", "H 2.332 -1.856 -2.696"], "intermediate 2": ["O 2.141 -0.403 -1.307", "Si 0.680 -0.372 -0.477", "O -0.080 1.097 -0.237", "N -0.231 -1.834 -0.283", "Si -0.482 -2.699 1.190", "N -0.113 -0.198 -2.381", "Si 0.063 1.422 -3.139", "O 0.152 2.689 1.978", "O 0.475 0.445 3.510", "O -2.839 0.896 -0.324", "O 1.371 -0.416 1.127", "H 2.925 -0.370 -0.741", "H -1.111 -0.433 -2.335", "H -0.753 -2.203 -1.076", "H -1.128 -1.883 2.252", "H 0.768 -3.259 1.768", "H -1.388 -3.836 0.876", "H 0.310 -0.926 -2.966", "H 0.107 1.224 -4.609", "H -1.123 2.223 -2.783", "H 1.316 2.057 -2.694", "H 0.106 1.619 0.582", "H 0.973 3.201 2.028", "H 0.249 1.981 2.662", "H -0.366 0.007 3.710", "H -1.858 0.983 -0.284", "H -3.014 0.013 0.033", "H 0.776 0.042 2.653", "H 2.074 -1.066 1.269"], "saddle 3": ["O -0.551 1.697 0.580", "Si -0.822 0.134 1.006", "O -2.284 0.324 1.848", "N 0.111 -0.567 2.271", "Si -0.512 -1.143 3.778", "N 1.105 -0.359 -0.326", "Si 1.310 -2.069 -0.723", "O -1.457 -0.855 -0.196", "O 0.798 1.680 -3.306", "O 1.504 2.731 -0.886", "O -1.341 0.038 -2.810", "H 0.242 2.001 0.077", "H -2.333 1.082 2.446", "H 1.106 -0.728 2.135", "H 0.629 -1.752 4.511", "H -1.084 -0.067 4.629", "H -1.563 -2.181 3.612", "H 1.916 0.048 0.147", "H 2.734 -2.367 -1.026", "H 0.490 -2.373 -1.914", "H 0.897 -2.902 0.427", "H -1.379 -0.298 -1.883", "H -2.394 -1.063 -0.053", "H 1.267 2.432 -1.801", "H 0.509 2.329 -3.965", "H 0.974 0.193 -1.177", "H 1.391 3.694 -0.896", "H -1.273 -0.759 -3.359", "H 0.009 1.101 -3.148"], "the products' complex": ["O 1.003 0.598 -0.379", "Si 0.240 -0.439 0.636", "O -1.237 0.047 1.121", "N -0.005 -1.960 -0.097", "Si -1.420 -2.963 -0.126", "N 0.427 0.505 -3.033", "Si -0.041 -1.075 -3.630", "O -1.153 2.461 2.314", "O 0.664 1.308 4.086", "O 0.613 3.269 0.314", "O 1.185 -0.470 2.000", "H 0.773 0.547 -1.365", "H 1.294 0.871 -3.436", "H 0.813 -2.369 -0.551", "H -1.783 -3.470 1.224", "H -1.126 -4.119 -1.007", "H -2.598 -2.231 -0.654", "H -0.288 1.228 -3.148", "H -0.173 -1.126 -5.111", "H 0.999 -2.047 -3.220", "H -1.348 -1.415 -3.026", "H -1.303 0.933 1.573", "H -0.543 2.873 1.658", "H -0.561 2.170 3.046", "H 0.264 0.828 4.826", "H 0.842 2.352 0.037", "H 1.443 3.648 0.640", "H 0.875 0.617 3.418", "H 2.143 -0.573 1.893"], "saddle 4": ["O -0.556 -2.359 -0.326", "Si -0.028 -0.782 -0.378", "O -1.081 0.316 0.065", "N 1.670 -0.522 -0.469", "Si 2.925 -0.639 0.719", "N -0.315 -0.555 -2.308", "Si -0.577 1.174 -2.793", "O -0.473 2.473 1.344", "O -0.022 0.855 3.463", "O -3.643 -0.009 -0.483", "O 0.455 -1.164 1.762", "H -0.149 -2.980 -0.948", "H -1.159 -1.095 -2.540", "H 2.032 -0.257 -1.385", "H 3.117 -2.002 1.275", "H 2.797 0.319 1.844", "H 4.175 -0.287 -0.012", "H 0.429 -0.993 -2.867", "H -0.310 1.248 -4.248", "H -1.977 1.524 -2.509", "H 0.393 2.003 -2.056", "H -0.683 1.646 0.791", "H 0.356 2.821 0.983", "H -0.193 1.546 2.768", "H -0.845 0.793 3.971", "H -2.668 0.096 -0.265", "H -3.952 -0.714 0.103", "H 0.215 -0.461 2.428", "H 0.068 -1.996 2.071"], "intermediate 3": ["O -0.507 -2.400 -0.261", "Si 0.008 -0.807 -0.283", "O -1.026 0.365 0.033", "N 1.704 -0.523 -0.470", "Si 2.967 -0.526 0.710", "N -0.306 -0.625 -2.269", "Si -0.541 1.105 -2.735", "O -0.422 2.479 1.358", "O -0.137 0.733 3.383", "O -3.590 0.007 -0.419", "O 0.407 -1.135 1.646", "H -0.642 -2.846 -1.107", "H -1.168 -1.138 -2.493", "H 2.040 -0.312 -1.408", "H 3.204 -1.850 1.342", "H 2.776 0.467 1.797", "H 4.209 -0.155 -0.021", "H 0.420 -1.079 -2.836", "H -0.264 1.186 -4.190", "H -1.940 1.486 -2.482", "H 0.435 1.938 -2.010", "H -0.632 1.663 0.780", "H 0.436 2.803 1.048", "H -0.246 1.486 2.738", "H -0.999 0.640 3.818", "H -2.607 0.128 -0.236", "H -3.889 -0.626 0.249", "H 0.135 -0.449 2.341", "H 0.177 -2.017 1.978"], "saddle 5": ["O 2.383 0.114 -0.689", "Si 0.806 -0.179 -0.264", "O -0.199 1.022 -0.062", "N 0.256 -1.793 -0.513", "Si -0.269 -2.955 0.657", "N 0.351 0.091 -2.710", "Si -1.359 0.470 -2.892", "O 0.194 3.125 1.388", "O 0.822 1.291 3.207", "O -2.455 0.529 1.256", "O 1.242 -0.479 1.489", "H 2.583 0.191 -1.631", "H 0.657 -0.729 -3.243", "H 0.110 -2.085 -1.476", "H -1.278 -2.395 1.595", "H 0.841 -3.496 1.485", "H -0.885 -4.080 -0.090", "H 0.946 0.869 -3.008", "H -1.801 0.244 -4.296", "H -2.163 -0.412 -2.021", "H -1.568 1.895 -2.563", "H 0.075 2.344 0.748", "H 0.964 3.615 1.064", "H 0.584 2.081 2.638", "H 0.030 1.094 3.731", "H -2.400 -0.397 1.535", "H -1.605 0.688 0.749", "H 1.050 0.254 2.224", "H 2.087 -0.915 1.694"]}, "run_times": ["search by a learned potential (OrbMol-v2) plus a model of solvation (29 atoms): 1,090 s on 32 vCPUs (AMD EPYC).", "convergence of saddles, with the descents to their ends, by B3LYP-D4 in C-PCM water, in PySCF, 12 runs (29 atoms): 389 to 1,123 s each on 8 vCPUs (AMD EPYC).", "relaxation of the lowest candidates by B3LYP-D4 in C-PCM water, in PySCF, 7 runs (17 to 29 atoms): 65 to 527 s each on 8 vCPUs (AMD EPYC, Intel Xeon).", "vibrations by B3LYP-D4 in C-PCM water, in PySCF, 10 runs (29 atoms): 530 to 1,004 s each on 32 vCPUs (AMD EPYC, Intel Xeon).", "search by a learned potential (OrbMol-v2) plus a model of solvation, 3 runs (12 to 17 atoms): 157 to 287 s each on 16 vCPUs (AMD EPYC, Intel Xeon).", "vibrations by B3LYP-D4 in C-PCM water, in PySCF (17 atoms): 153 s on 16 vCPUs (AMD EPYC).", "relaxation of the lowest candidates by B3LYP-D4 in C-PCM water, in PySCF, 4 runs (3 to 13 atoms): 17 to 172 s each on 4 vCPUs (AMD EPYC).", "vibrations by B3LYP-D4 in C-PCM water, in PySCF, 4 runs (3 to 13 atoms): 7 to 272 s each on 4 vCPUs (AMD EPYC, Intel Xeon).", "search by a learned potential (OrbMol-v2) plus a model of solvation, 2 runs (3 to 7 atoms): 10 to 22 s each on 4 vCPUs (AMD EPYC).", "def2-TZVPD single points in PySCF, in four functionals in SMD water, and in ωB97M-V also in C-PCM and a vacuum, 15 runs (3 to 29 atoms): 18 to 1,395 s each on 4 vCPUs (AMD EPYC, Intel Xeon)."]}